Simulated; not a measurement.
{"formula": "WPt12Ga3", "space_group": "P4/mmm", "property": "electric field gradients and quadrupole couplings", "method": {"name": "r²SCAN", "program": "dft", "known_error": "These runs use the DFT code's usual PAW data, as the ground state did."}, "notes": ["The gradients are for atoms at rest. Vzz is the tensor's principal value of largest size. A coupling is the size of eQVzz/h, for the isotope's tabulated quadrupole moment Q (Stone, IAEA, INDC(NDS)-0833, 2021). A site's number counts its element's sites in the structure's order.", "Spin–orbit coupling is left out, which can move the gradients at and beside W and Pt. In our tests it moved some heavy elements' by next to nothing, and Bi's in Bi₂Se₃ by over half.", "The gradients are those of the magnetic state, whose order, uneven filling of the orbitals or slight distortion can give a site a gradient or an asymmetry that the structure's symmetry forbids. Where it makes a site's atoms differ, the largest is given. An NQR line leaves out the hyperfine field of that order, which would split it."], "caution": "Some of these results are doubtful; see the notes after them.", "structure": {"cell": {"a": 3.922, "c": 15.677}, "sites": [["W", "1a", 0, 0, 0], ["Pt", "1c", 0.5, 0.5, 0], ["Pt", "1d", 0.5, 0.5, 0.5], ["Pt", "2h", 0.5, 0.5, 0.2481], ["Pt", "4i", 0, 0.5, 0.1219], ["Pt", "4i", 0, 0.5, 0.3757], ["Ga", "1b", 0, 0, 0.5], ["Ga", "2g", 0, 0, 0.26]], "relaxed_in": "r²SCAN", "starting_structure": "a calculated one from the Alexandria database"}, "values": {"sites": {"W": {"Vzz_1e21_V_per_m2": 4.42, "asymmetry": 0.0}, "Pt1": {"Vzz_1e21_V_per_m2": -3.31, "asymmetry": 0.0, "Vzz_axis": "along c"}, "Pt2": {"Vzz_1e21_V_per_m2": -12.4, "asymmetry": 0.0, "Vzz_axis": "along c"}, "Pt3": {"Vzz_1e21_V_per_m2": -14.0, "asymmetry": 0.0, "Vzz_axis": "along c"}, "Pt4": {"Vzz_1e21_V_per_m2": -13.2, "asymmetry": 0.13, "Vzz_axis": "at right angles to c"}, "Pt5": {"Vzz_1e21_V_per_m2": -13.7, "asymmetry": 0.1, "Vzz_axis": "at right angles to c"}, "Ga1": {"Vzz_1e21_V_per_m2": -0.02}, "Ga2": {"Vzz_1e21_V_per_m2": 0.88, "asymmetry": 0.0, "isotope": "69Ga", "quadrupole_coupling_size_MHz": 3.62, "highest_NQR_line_MHz": 1.81}}}, "ground_state": {"method": "r²SCAN", "program": "dft", "energy_above_hull_meV_per_atom": 16, "magnetic_order": "ferromagnetic", "kind_of_order_is_decided_in_this_method": false}, "notes_on_the_results": {"notes": ["By Löwdin's projections in the DFT code, Pt3's d orbitals hold 9.00 electrons, and dxy + dx²−y² − (dxz + dyz)/2 − dz² is +0.04, with z along the axis of Vzz; Pt4's d orbitals hold 8.93 electrons, and dxy + dx²−y² − (dxz + dyz)/2 − dz² is −0.03, with z along the axis of Vzz; Pt5's d orbitals hold 8.98 electrons, and dxy + dx²−y² − (dxz + dyz)/2 − dz² is +0.04, with z along the axis of Vzz. These counts move charge from anions to cations, so they compare only between sites with like neighbours, and to about 0.03 electron. A positive imbalance makes Vzz more positive, but uneven p orbitals, which aren't counted, often outweigh it.", "The gradient at Pt1, Pt2, Pt3, Pt4 and Pt5 is what is left of large parts that cancel.", "At W, Ga1 and Ga2, a coarser mesh of k-points may change the gradient by up to a quarter, or by 0.04 × 10²¹ V/m² where it is small.", "We haven't compared a gradient at W, Pt1, Pt2, Pt3, Pt4 and Pt5 with measurement, so the known error doesn't cover it.", "At Ga1 the asymmetry comes out as 0.00, and 69Ga's coupling and highest NQR line as 0.095 and 0.047 MHz. Only Vzz is given as a value, and it shows only that the gradient is near zero, since in a metal so small a one may be mostly the k-mesh's noise.", "The remaining notes are on the crystal's structure and ground state.", "The magnetic order is undecided, since the lowest states are too close to rank with confidence. DFT often gives a metal weak moments that the real one lacks, so this one's may not be real."]}, "run_times": {"this_property": ["r²SCAN single point with electric field gradients (16 atoms, 768 k-points, spin-polarised): 2.8 min on 16 vCPUs (Intel Xeon).", "r²SCAN single point with electric field gradients on a coarser k-mesh as a check (16 atoms, 392 k-points, spin-polarised): 5.8 min on 4 vCPUs (Intel Xeon).", "r²SCAN single point (16 atoms, 1,152 k-points, spin-polarised): 2.2 min on 16 vCPUs (Intel Xeon).", "Together these used 1.7 vCPU-hours."]}}